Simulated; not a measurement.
{"formula": "CsAuBr3", "space_group": "I4/mmm", "property": "Mössbauer parameters", "of": {"nucleus": "197Au"}, "method": {"name": "r²SCAN+rVV10", "program": "dft", "known_error": "Those of linear gold(I) were 11 to 38% too small, and those of square-planar gold(III) up to 1.9 mm/s off, most of all where the measured one is near zero."}, "notes": ["Spin–orbit coupling is left out, which can move the gradients at and beside Au. In our tests it moved some heavy elements' by next to nothing, and Bi's in Bi₂Se₃ by over half."], "caution": "The crystal's structure or ground state is in some doubt; see the notes after the results.", "values": {"sites": {"Au1": {"isomer_shift_mm_per_s": null, "quadrupole_splitting_mm_per_s": -3.17, "Vzz_1e21_V_per_m2": -29.9, "asymmetry": 0, "Vzz_axis": "along c (towards a neighbouring Br)"}, "Au2": {"isomer_shift_mm_per_s": null, "quadrupole_splitting_mm_per_s": 0.48, "Vzz_1e21_V_per_m2": 4.52, "asymmetry": 0, "Vzz_axis": "along c"}}}, "structure": {"cell": {"a": 7.677, "c": 11.26}, "sites": [["Cs", "4d", 0, 0.5, 0.25], ["Au", "2a", 0, 0, 0], ["Au", "2b", 0, 0, 0.5], ["Br", "4e", 0, 0, 0.2174], ["Br", "8h", 0.2704, 0.2704, 0]], "relaxed_in": "r²SCAN+rVV10", "starting_structure": "a calculated one from the Materials Project"}, "ground_state": {"method": "r²SCAN+rVV10", "program": "dft", "energy_above_hull_meV_per_atom": 0, "magnetic_order": "none"}, "notes_on_the_results": {"notes": ["The parameters are for atoms at rest. Velocities are for the γ ray of 77.3 keV. The splitting has the sign of eQVzz, for the ground level's tabulated quadrupole moment Q of +547 mb (Stone, IAEA, INDC(NDS)-0833, 2021). A site's number counts its element's sites in the structure's order.", "At Au1 the isomer shift comes out as −0.38 mm/s.", "At Au2 the isomer shift comes out as −0.02 mm/s.", "By Löwdin's projections in the DFT code, Au1's d orbitals hold 9.62 electrons, and dxy + dx²−y² − (dxz + dyz)/2 − dz² is +0.19, with z along the axis of Vzz; Au2's d orbitals hold 9.45 electrons, and dxy + dx²−y² − (dxz + dyz)/2 − dz² is −0.40, with z along the axis of Vzz. These counts move charge from anions to cations, so they compare only between sites with like neighbours, and to about 0.03 electron. A positive imbalance makes Vzz more positive, but uneven p orbitals, which aren't counted, often outweigh it.", "The isomer shift is against a source in Pt, from the density at the nucleus by a straight line that is fitted to the measured shifts of 12 sites. It misses those by nearly a fifth of their range, so the shift isn't given as a value.", "The remaining notes are on the crystal's structure and ground state.", "In r²SCAN+rVV10, a gap as narrow as this crystal's is often half the real one, or less."]}, "run_times": {"this_property": ["r²SCAN+rVV10 single point with electric field gradients (10 atoms, 5×5×5 k-mesh): 13 s on 4 vCPUs (Intel Xeon).", "r²SCAN+rVV10 single point (10 atoms, 5×5×5 k-mesh): 25 s on 4 vCPUs (AMD EPYC).", "Together these used 2.5 vCPU-minutes."]}}